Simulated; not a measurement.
{"formula": "KAuSe5", "space_group": "Ibam", "property": "Bader charges", "method": {"name": "r²SCAN+rVV10, with Bader's analysis of the density", "program": "our DFT code", "known_error": "In our tests on over 100 crystals, our DFT code's and VASP's mean charges of an element differed by 0.01 e in the median, and by about 0.3 e at most, in perchlorates, where our DFT code's match a calculation with all the electrons."}, "notes": ["Sites are numbered by element in the order of the structure's list, and are given only where an element's atoms differ by 0.05 e or more.", "A Bader charge is not an oxidation state: in a salt it's usually smaller, and in an alloy it also counts how the atoms share the space.", "Our own script averages the atoms' charges, and gives any maximum of the density on a bond between two like atoms of a non-metal or metalloid to those atoms.", "The values leave out spin–orbit coupling.", "The remaining notes are on the crystal's structure and ground state.", "The gap in r²SCAN+rVV10 is typically 20 to 30% too narrow, by our tests."], "values": {"mean_charges_e": {"K": 0.83, "Au": -0.02, "Se": -0.16}, "charges_of_unlike_sites_e": {"Se1": -0.05, "Se2": -0.3, "Se3": -0.07}, "mean_basin_volumes_Å3": {"K": 21.5, "Au": 26.6, "Se": 30.0}}, "structure": {"cell": {"a": 8.509, "b": 11.302, "c": 16.48}, "sites": [["K", "4a", 0, 0, 0.25], ["K", "4d", 0.5, 0, 0], ["Au", "8g", 0, 0.3701, 0.25], ["Se", "8j", 0.0606, 0.1502, 0], ["Se", "16k", 0.2114, 0.3715, 0.1507], ["Se", "16k", 0.2262, 0.1693, 0.1138]], "relaxed_in": "r²SCAN+rVV10", "starting_structure": "a measured one from the Crystallography Open Database"}, "ground_state": {"method": "r²SCAN+rVV10", "program": "our DFT code", "energy_above_hull_meV_per_atom": 17, "magnetic_order": "none"}, "run_times": {"this_property": ["Our DFT code, r²SCAN+rVV10 single point with Bader charges (28 atoms, 72 k-points): 45 s on 16 vCPUs (AMD EPYC)."]}}